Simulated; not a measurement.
{"formula": "Eu2OCl3", "space_group": "C2/m", "property": "electric field gradients and quadrupole couplings", "method": {"name": "r²SCAN", "program": "dft", "known_error": "In our tests on 74 crystals, none a known magnet or with a U, 83 quadrupole couplings lay typically 10% from the measured ones, but small ones can be far off, and in four salts with nearly degenerate d orbitals Fe's Mössbauer splittings were mostly 1.6 to 3 times too large."}, "notes": ["The gradients are for atoms at rest. Vzz is the tensor's principal value of largest size. A coupling is the size of eQVzz/h, for the isotope's tabulated quadrupole moment Q (Stone, IAEA, INDC(NDS)-0833, 2021). A site's number counts its element's sites in the structure's order.", "Spin–orbit coupling is left out, which can move the gradients at and beside Eu. In our tests it moved some heavy elements' by next to nothing, and Bi's in Bi₂Se₃ by over half.", "The gradients are those of the magnetic state, whose order, uneven filling of the orbitals or slight distortion can give a site a gradient or an asymmetry that the structure's symmetry forbids. Where it makes a site's atoms differ, the largest is given. An NQR line leaves out the hyperfine field of that order, which would split it.", "The remaining notes are on the crystal's structure and ground state.", "r²SCAN can make the volume of a compound of divalent Eu 5% too small. It also binds trivalent Eu too weakly, by about 0.6 eV for each Eu atom beyond its usual error, in our test against measurement.", "r²SCAN can choose the wrong magnetic order in a metal."], "caution": "Some of these results are doubtful; see the notes after them.", "values": {"sites": {"Eu1": {"Vzz_1e21_V_per_m2": null}, "Eu2": {"Vzz_1e21_V_per_m2": null}, "O": {"Vzz_1e21_V_per_m2": -2.01, "asymmetry": 0.93, "isotope": "17O", "quadrupole_coupling_size_MHz": 1.24, "highest_NQR_line_MHz": 0.332}, "Cl1": {"Vzz_1e21_V_per_m2": -2.09, "asymmetry": 0.33, "Vzz_axis": "at 54° to its shortest bond (to Eu)", "isotope": "35Cl", "quadrupole_coupling_size_MHz": 4.13, "highest_NQR_line_MHz": 2.1}, "Cl2": {"Vzz_1e21_V_per_m2": 3.12, "asymmetry": 0.02, "Vzz_axis": "at 41° to its shortest bond (to Eu)", "isotope": "35Cl", "quadrupole_coupling_size_MHz": 6.17, "highest_NQR_line_MHz": 3.08}, "Cl3": {"Vzz_1e21_V_per_m2": 1.75, "asymmetry": 0.0, "Vzz_axis": "along c", "isotope": "35Cl", "quadrupole_coupling_size_MHz": 3.46, "highest_NQR_line_MHz": 1.73}}}, "structure": {"cell": {"a": 15.719, "b": 4.049, "c": 10.457, "beta": 117.37}, "sites": [["Eu", "4i", 0.0936, 0, 0.446], ["Eu", "4i", 0.3633, 0, 0.2008], ["O", "4i", 0.0719, 0, 0.6511], ["Cl", "4i", 0.161, 0, 0.0083], ["Cl", "4i", 0.2739, 0, 0.3849], ["Cl", "4i", 0.4466, 0, 0.7592]], "relaxed_in": "r²SCAN", "starting_structure": "a guess, made by putting other elements into another crystal's structure, and relaxing or resizing it with learned potentials"}, "ground_state": {"method": "r²SCAN", "program": "dft", "energy_above_hull_meV_per_atom": 12, "magnetic_order": "ferromagnetic", "kind_of_order_is_decided_in_this_method": false}, "notes_on_the_results": {"notes": ["In 10²¹ V/m², Vzz comes out as −9.72 (asymmetry 0.59) at Eu1 and −4.29 (asymmetry 0.88) at Eu2. That isn't given as a value, since the f shell isn't half full, and this calculation can't be relied on for which of its orbitals are filled.", "By Löwdin's projections, Cl1's p orbital along the axis of Vzz holds 1.84 electrons, and the two across it 1.80 each on average; Cl2's p orbital along the axis of Vzz holds 1.78 electrons, and the two across it 1.81 each on average; Cl3's p orbital along the axis of Vzz holds 1.79 electrons, and the two across it 1.80 each on average. These counts move charge from anions to cations, so they compare only between sites with like neighbours, and to about 0.03 electron. In our tests an imbalance of under 0.2 electron followed the gradient poorly.", "At O, a coarser mesh of k-points may change the gradient by up to a quarter, or by 0.04 × 10²¹ V/m² where it is small.", "Where the asymmetry is near 1, Vzz's sign and axis say little.", "The remaining notes are on the crystal's structure and ground state.", "Its Eu has a moment of about 6 μB, which marks it as trivalent, or nearly so. The real trivalent ion has no moment in its ground state, since its orbital moment, which is left out here, cancels its spin. r²SCAN also puts its one empty majority-spin 4f level at or just above the Fermi level, which closes any real gap or makes it far too narrow.", "The magnetic order is undecided, since the lowest states are too close to rank with confidence.", "r²SCAN puts europium's filled 4f states too high, which often closes a gap, and then makes its magnetic order unreliable. In that functional the crystal's electrons nearly fill whole bands, so the real one may well be a semiconductor."]}, "run_times": {"this_property": ["r²SCAN single point with electric field gradients, 2 runs (12 atoms, spin-polarised): 2.3 min (735 k-points) and 2.8 min (288 k-points) on 16 vCPUs.", "r²SCAN single point (12 atoms, 300 k-points, spin-polarised): 2.2 min on 16 vCPUs (AMD EPYC).", "Together these used 1.9 vCPU-hours."]}}